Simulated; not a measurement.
{"formula": "Sr2EuCu2NbO8", "space_group": "I4/mcm", "property": "altermagnetism and spin splitting", "method": {"name": "r²SCAN+U (U = 3 eV on Cu)", "program": "dft", "known_error": "Its classing of a given order agreed with a second analysis for all 137 antiferromagnets in our tests, and r²SCAN overstated the largest splitting by 40% in the one metal that we set against photoemission (Yang et al., arXiv:2405.12575)."}, "notes": ["These values belong to the calculated collinear order, which may well not be the real one, and another order would have others.", "The remaining notes are on the crystal's structure and ground state.", "r²SCAN puts Eu's filled 4f levels too high, which narrows the gap of a compound of divalent Eu or closes it, and its volume can be 5% too small. It also binds trivalent Eu too weakly, by about 0.6 eV for each Eu atom beyond its usual error, in our test against measurement.", "Beside the open 4f shell of trivalent Ce, Eu or Yb, the gap in r²SCAN+U usually opens at the 4f levels, and was 4 to 8 times too narrow in our tests on five oxides.", "r²SCAN+U can choose the wrong magnetic order, or give one to a crystal that really has none."], "caution": "The crystal's structure or ground state is in some doubt; see the notes after the results.", "values": {"is_altermagnet": true, "largest_spin_moment_within_a_sphere_μB": 6.03, "wave_type": "g", "mean_splitting_in_the_top_1_eV_of_filled_states_eV": 0.001, "mean_splitting_in_the_bottom_1_eV_of_empty_states_eV": 0.0, "largest_splitting_in_those_filled_states_eV": 0.012, "is_clearly_below_other_sorts_of_order": false, "best_other_order_less_best_altermagnet_meV_per_magnetic_atom": 0.0}, "structure": {"cell": {"a": 5.472, "c": 23.33}, "sites": [["Sr", "8g", 0, 0.5, 0.0999], ["Eu", "4b", 0, 0.5, 0.25], ["Cu", "8f", 0, 0, 0.179], ["Nb", "4c", 0, 0, 0], ["O", "8f", 0, 0, 0.0835], ["O", "8h", 0.184, 0.684, 0], ["O", "16l", 0.2484, 0.7484, 0.3141]], "relaxed_in": "r²SCAN+U (U = 3 eV on Cu)", "starting_structure": "a calculated one from the Materials Project"}, "ground_state": {"method": "r²SCAN+U", "program": "dft", "energy_above_hull_meV_per_atom": 0, "magnetic_order": "antiferromagnetic"}, "notes_on_the_results": {"notes": ["In the calculated order, Cu spins are opposed in all of the Cu–Cu pairs at 3.31 Å and in all at 3.87 Å. In the calculated order, Eu spins are opposed in all of the Eu–Eu pairs at 3.87 Å and in none at 5.47 Å. The real crystal's pattern can be another.", "It is an altermagnet, of g-wave type. No translation or inversion takes one spin's atoms to the other's, but a twofold rotation does. So the two spins' bands are split, with a sign that changes across four surfaces through Γ. Of the orders that were searched, the best that isn't an altermagnet lies 1.7 meV per Eu or Cu atom higher. An order that alternates from cell to cell is no altermagnet. For each of the 3 distinct ways to double the cell, the one that is most like this order was also run, with no atom moved from this order's own relaxed structure. The lowest of those, which alternates across the (001) planes, lies within 1 meV per Eu or Cu atom of it, which is too close to rank. The energy that is given for the best other order counts the lowest of the doubled cells too.", "The splittings leave out spin–orbit coupling, and are between each band and the same band of the other spin at its k-point. A mean splitting is over a mesh of 251 k-points that is skewed to keep off the planes where symmetry allows no splitting. The largest splitting found in the top 1 eV of the filled states is 0.012 eV, between −0.96 and −0.94 eV from the valence top, at a point near k = (0.16, 0.05, 0.08). Bands are paired in order of energy, which understates a splitting where they cross. Here k is in the reciprocal axes of the conventional cell.", "The remaining notes are on the crystal's structure and ground state.", "Its Eu has a moment of about 6 μB, which marks it as trivalent, or nearly so. The real trivalent ion has no moment in its ground state, since its orbital moment, which is left out here, cancels its spin. r²SCAN+U also puts its one empty majority-spin 4f level at or just above the Fermi level, which closes any real gap or makes it far too narrow."]}, "run_times": {"this_property": ["r²SCAN+U single point with band energies (28 atoms, 147 k-points, bands at 125 k-points, spin-polarised): 2.5 min on 16 vCPUs (Intel Xeon).", "r²SCAN+U single point, 4 runs (spin-polarised): from 32 s (28 atoms, 72 k-points) to 2.7 min (56 atoms, 36 k-points) on 16 vCPUs (Intel Xeon), summing to 6.7 min.", "Together these used 2.4 vCPU-hours."]}}